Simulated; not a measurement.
{"formula": "Li2GeVO5", "space_group": "P4/nmm", "property": "electric field gradients and quadrupole couplings", "method": {"name": "r²SCAN+U (U = 1 eV on V)", "program": "dft", "known_error": "In our tests on 74 crystals, none a known magnet or with a U, 83 quadrupole couplings lay typically 10% from the measured ones, but small ones can be far off, and in four salts with nearly degenerate d orbitals Fe's Mössbauer splittings were mostly 1.6 to 3 times too large."}, "notes": ["The gradients are for atoms at rest. Vzz is the tensor's principal value of largest size. A coupling is the size of eQVzz/h, for the isotope's tabulated quadrupole moment Q (Stone, IAEA, INDC(NDS)-0833, 2021). A site's number counts its element's sites in the structure's order.", "The gradients are those of the magnetic state, whose order, uneven filling of the orbitals or slight distortion can give a site a gradient or an asymmetry that the structure's symmetry forbids. Where it makes a site's atoms differ, the largest is given. An NQR line leaves out the hyperfine field of that order, which would split it.", "The remaining notes are on the crystal's structure and ground state.", "r²SCAN+U can choose the wrong magnetic order, or give one to a crystal that really has none.", "A U can give moments to a compound with one d electron that really has none, as it does the metal SrVO₃, and VO₂, whose ions really pair."], "caution": "The crystal's structure or ground state is in some doubt; see the notes after the results.", "structure": {"origin_choice": 2, "cell": {"a": 6.508, "c": 4.511}, "sites": [["Li", "4d", 0, 0, 0], ["Ge", "2b", 0.75, 0.25, 0.5], ["V", "2c", 0.25, 0.25, 0.4046], ["O", "2c", 0.25, 0.25, 0.7672], ["O", "8i", 0.25, 0.5356, 0.2655]], "relaxed_in": "r²SCAN+U (U = 1 eV on V)", "starting_structure": "a calculated one from the Materials Project"}, "values": {"sites": {"Li": {"Vzz_1e21_V_per_m2": 0.3, "asymmetry": 0.05, "isotope": "7Li", "quadrupole_coupling_size_MHz": 0.291, "highest_NQR_line_MHz": 0.146}, "Ge": {"Vzz_1e21_V_per_m2": -0.009, "asymmetry": 0.43, "isotope": "73Ge", "quadrupole_coupling_size_MHz": 0.042, "highest_NQR_line_MHz": 0.007}, "V": {"Vzz_1e21_V_per_m2": 11.1, "asymmetry": 0.0, "Vzz_axis": "along c (towards a neighbouring O)", "isotope": "51V", "quadrupole_coupling_size_MHz": 14.0, "highest_NQR_line_MHz": 3.0}, "O1": {"Vzz_1e21_V_per_m2": -0.92, "asymmetry": 0.01, "isotope": "17O", "quadrupole_coupling_size_MHz": 0.57, "highest_NQR_line_MHz": 0.171}, "O2": {"Vzz_1e21_V_per_m2": 9.34, "asymmetry": 0.56, "isotope": "17O", "quadrupole_coupling_size_MHz": 5.78, "highest_NQR_line_MHz": 1.64}}}, "ground_state": {"method": "r²SCAN+U", "program": "dft", "energy_above_hull_meV_per_atom": 3, "magnetic_order": "antiferromagnetic", "kind_of_order_is_decided_in_this_method": false}, "notes_on_the_results": {"notes": ["By Löwdin's projections, V's d orbitals hold 3.22 electrons, and dxy + dx²−y² − (dxz + dyz)/2 − dz² is +0.47, with z along the axis of Vzz. These counts move charge from anions to cations, so they compare only between sites with like neighbours, and to about 0.03 electron. A positive imbalance makes Vzz more positive, but uneven p orbitals, which aren't counted, often outweigh it.", "The remaining notes are on the crystal's structure and ground state.", "The magnetic order is undecided, since the lowest states are too close to rank with confidence.", "The gap depends on the order: in r²SCAN+U and on the same k-points, another state, with a net moment of 1.0 μB per formula unit, has a gap that is 0.28 eV narrower.", "The electrons with a U may settle in several states, and this is the lowest that a search found in this cell."]}, "run_times": {"this_property": ["r²SCAN+U single point with electric field gradients (36 atoms, 96 k-points, spin-polarised): 29 s on 16 vCPUs (AMD EPYC).", "r²SCAN+U single point (36 atoms, 96 k-points, spin-polarised): 31 s on 16 vCPUs (AMD EPYC).", "Together these used 16 vCPU-minutes."]}}